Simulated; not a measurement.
{"formula": "Cd2OS", "space_group": "Cmc2_1", "property": "effective masses", "method": {"name": "r²SCAN without spin–orbit coupling or phonons, as the bare bands' conductivity masses, averaged over each edge's carriers at 300 K", "program": "The DFT code and BoltzTraP2 26.3.1"}, "notes": ["A carrier's mass is the harmonic mean over directions.", "The distance to the next band is the least at one k-point, among the states within 0.1 eV of the edge.", "Coordinates of k are in the reciprocal axes of the conventional cell.", "The remaining notes are on the crystal's structure and ground state.", "The gap of an oxide of Zn, Cd, In or tetravalent Sn in r²SCAN is often half the real one."], "caution": "Some of these results are doubtful; see the notes after them.", "structure": {"cell": {"a": 3.66, "b": 13.643, "c": 6.087}, "sites": [["Cd", "4a", 0, 0.0644, 0], ["Cd", "4a", 0, 0.3306, 0.0594], ["O", "4a", 0, 0.0795, 0.6419], ["S", "4a", 0, 0.3188, 0.6351]], "relaxed_in": "r²SCAN", "starting_structure": "a calculated one from the Open Quantum Materials Database"}, "values": {"electron_mass_mₑ": 0.13, "electron_masses_by_direction_mₑ": {"along c": 0.13, "along a": 0.13, "along b": 0.14}, "electron_density_of_states_mass_mₑ": 0.12, "effective_density_of_conduction_states_at_300_K_per_cm3": 1.1e+18, "conduction_bottom_at": "Γ", "distance_to_the_next_conduction_band_eV": 2.01, "hole_mass_mₑ": 0.77, "hole_masses_by_direction_mₑ": {"along a": 0.29, "along b": 3.2, "along c": 11}, "hole_density_of_states_mass_mₑ": 2.8, "effective_density_of_valence_states_at_300_K_per_cm3": 1.1e+20, "valence_top_at": "near k = (0, 0.78, 0)", "distance_to_the_next_valence_band_eV": 0.0}, "ground_state": {"method": "r²SCAN", "program": "dft", "energy_above_hull_meV_per_atom": 94, "magnetic_order": "none"}, "notes_on_the_results": {"notes": ["The gap of these bands, 0.48 eV, is well under HSE06's with spin–orbit coupling, 1.06, so a light band's mass is probably too light.", "The remaining notes are on the crystal's structure and ground state.", "Another structure of this formula, one from Alexandria in space group I-42d, lies 22 meV per atom below the crystal."], "on_the_method": {"known_error": "These bands' gap is far from HSE06's, which our tests don't cover, and a light band's mass can then be off by a factor of two or more."}}, "run_times": {"this_property": ["r²SCAN single point with band energies, 2 runs (8 atoms, 160 k-points): 18 s (bands at 80 k-points) and 18 s (bands at 147 k-points) on 4 vCPUs (AMD EPYC).", "r²SCAN single point with band energies, 4 runs (8 atoms, 160 k-points): from 10 s (bands at 251 k-points) to 14 s (bands at 320 k-points) on 16 vCPUs (AMD EPYC), summing to 49 s.", "BoltzTraP2, band interpolation and Boltzmann transport (8 atoms, 4 bands, 691 irreducible k-points): 28 s on 4 vCPUs (Intel Xeon).", "Together these used 17 vCPU-minutes."]}}